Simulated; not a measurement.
{"formula": "MnCu3Al4", "space_group": "P4/mmm", "property": "magnetic moments under pressure", "method": {"name": "r²SCAN, from cells of slightly less and more volume with the shape and atoms relaxed, at 0 K", "program": "dft", "known_error": "In our tests of r²SCAN on three strongly magnetic metals, the net moment's fall with pressure was within 12% of the measured one in two of them, but three times too small in YFe₂, and in 29 crystals whose d ln m/d ln V was 1 or more, another meta-GGA found no magnetic order in half, and typically differed by a factor of two in the rest."}, "notes": ["The remaining notes are on the crystal's structure and ground state.", "r²SCAN can give a metal moments that are too large, or that the real one lacks, and can choose the wrong order."], "caution": "The crystal's structure or ground state is in some doubt; see the notes after the results.", "values": {"log_moment_slope_with_log_volume": 1.09, "hydrostatic_bulk_modulus_GPa": 128}, "structure": {"cell": {"a": 2.881, "c": 12.599}, "sites": [["Mn", "1a", 0, 0, 0], ["Cu", "1b", 0, 0, 0.5], ["Cu", "2g", 0, 0, 0.2569], ["Al", "2h", 0.5, 0.5, 0.1314], ["Al", "2h", 0.5, 0.5, 0.3775]], "relaxed_in": "r²SCAN", "starting_structure": "a calculated one from the Alexandria database"}, "ground_state": {"method": "r²SCAN", "program": "dft", "energy_above_hull_meV_per_atom": 32, "magnetic_order": "antiferromagnetic", "kind_of_order_is_decided_in_this_method": false}, "notes_on_the_results": {"notes": ["With 2% less and more volume (steps of 0.02 in ln V), and the shape and atoms relaxed, in the same magnetic order, the pressure changes by +2.68 and −2.45 GPa, which is a bulk modulus of 128 GPa. Each 1% of volume changes a by 0.30% and c by 0.39%.", "The integral of the spin density's size, which is 0.44 μB per atom, changes by −2.20% when squeezed and by +2.15% when stretched, so d ln m/d ln V is 1.09.", "The remaining notes are on the crystal's structure and ground state.", "The magnetic order is undecided, since the lowest states are too close to rank with confidence."]}, "run_times": {"this_property": ["r²SCAN relaxation in a fixed cell, 7 runs (16 atoms, 450 k-points, spin-polarised): from 22 s to 62 s (both of those: 3 steps) on 16 vCPUs, summing to 4.8 min."]}}